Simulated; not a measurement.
{"formula": "BaSrSi", "space_group": "P4/nmm", "property": "band gap", "method": {"name": "HSE06, without phonons or spin–orbit coupling, but for the values that name the coupling", "program": "dft", "known_error": "In our tests on 27 semiconductors to which it gave under 1 eV, HSE06 missed the measured gap by 0.2 eV on average."}, "notes": ["The change that spin–orbit coupling makes to the gap is from HSE06 made self-consistent with it."], "caution": "Some of these results are doubtful; see the notes after them.", "values": {"band_gap_eV": 0.28, "gap_type": "direct", "valence_top_at": "Γ", "conduction_bottom_at": "Γ", "least_direct_gap_eV": 0.28, "band_gap_with_spin_orbit_eV": 0.27, "least_direct_gap_with_spin_orbit_eV": 0.27}, "structure": {"origin_choice": 2, "cell": {"a": 5.252, "c": 8.106}, "sites": [["Ba", "2c", 0.25, 0.25, 0.373], ["Sr", "2a", 0.75, 0.25, 0], ["Si", "2c", 0.25, 0.25, 0.7717]], "relaxed_in": "r²SCAN", "starting_structure": "a calculated one from the Alexandria database"}, "ground_state": {"method": "r²SCAN", "program": "dft", "energy_above_hull_meV_per_atom": 37, "band_gap_eV": 0.08, "magnetic_order": "none"}, "notes_on_the_results": {"notes": ["In so narrow a gap the coupling may have inverted the bands, which this calculation doesn't check.", "The remaining notes are on the crystal's structure and ground state.", "The crystal lies 37 meV per atom above another structure of this formula, one built by analogy with a form of BaCaSi, in space group Pnma."]}, "run_times": {"this_property": ["HSE06 single point with band energies, 3 runs (6 atoms, 64 k-points): from 11 s (bands at 4 k-points) to 12 s (bands at 3 k-points) on 16 vCPUs (AMD EPYC), summing to 35 s.", "r²SCAN+SOC single point with band energies (6 atoms, 128 k-points, with a search for the band edges over many further k-points): 10 s on 16 vCPUs (AMD EPYC).", "HSE06+SOC single point (6 atoms, 64 k-points): 49 s on 16 vCPUs (AMD EPYC).", "HSE06+SOC single point with band energies, 2 runs (6 atoms, 64 k-points, bands at 3 k-points): 79 to 85 s each on 16 vCPUs (AMD EPYC).", "Together these used 69 vCPU-minutes."]}}